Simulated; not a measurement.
{"reaction": "Ti(vinyl)(NMe2)3 → Ti(NMe2)3 + vinyl", "what": "Loss of vinyl from tris(dimethylamido)(vinyl)titanium as a radical, in the gas", "ligands": {"vinyl": "vinyl", "NMe2": "dimethylamido"}, "about": "Each species is calculated as one uncharged molecule in vacuum, in its lowest form found, whatever its form in a real solid, liquid or vapour. Molecules are chosen to fill series, and some have never been made.", "series": ["Loss of vinyl from M(vinyl)(NMe2)3 as a radical, in the gas", "Loss of X from Ti(NMe2)3X as a radical, in the gas", "Loss of vinyl from Ti(vinyl)Z3 as a radical, in the gas"], "method": {"program": "The DFT code, in Gaussian basis sets, with all electrons and scalar relativity (X2C).", "structures": "Shapes, conformers and spins were searched with the learned potential OrbMol-v2. The lowest few of each spin were then relaxed in PBE0-D3(BJ), which also gave the harmonic vibrations. That used x2c-TZVPPall on C and H, and the energies' basis on other atoms.", "energies": "Single points on those structures, each with a search for lower electronic states, in x2c-TZVPPall (quadruple zeta from K on) with added diffuse functions, and with no counterpoise correction. Open shells are unrestricted, and so is a singlet where that lowers it. Each species has the spin that is lowest in ωB97M-V, which is the main method. ωB97M(2) is a double hybrid. Its second-order term can fail badly for a partly filled d shell, above all in the first row.", "CCSD(T)": "On restricted Hartree–Fock orbitals, in x2c-TZVPPall, plus MP2's change on going to x2c-QZVPPall with added diffuse functions. Hf to Hg instead have cc-pwCVTZ-PP and cc-pwCVQZ-PP, with core potentials. The valence is correlated, with any shells just under it, and the rest is frozen. It isn't extrapolated to a complete basis.", "thermal_terms": "An ideal gas at 1 bar, of rigid rotors with PBE0-D3(BJ)'s unscaled harmonic vibrations. The entropy of modes under about 100 cm⁻¹ is damped by Grimme's formula. Only one conformer counts, so entropies and free energies of floppy molecules are rough. All the methods share these terms, and the spin–orbit shift.", "charges_and_bond_orders": "Intrinsic charges and spin populations come from the DFT code's own form of intrinsic atomic orbitals, and bond orders are Wiberg–Mayer indices in similar orbitals.", "spin_orbit_coupling": "Only degenerate radicals' first-order lowering is counted, from their PBE0 orbitals, or for a free atom from the DFT code's built-in PBE atom."}, "check_against_measurements": "This reaction counts as unchecked, as the check had too few cases like it. On 30 measured transition metals' bond enthalpies (nearly all to F, Cl or methyl, and none of them to Zr or Hf), ωB97M-V is off by a mean of 18 kJ/mol (4.8%), and passes the marks that were set beforehand.", "check_of_the_search": "Of 139 random reactions that were searched again, with 2.5 times the effort and other random starts, 0 of 263 species and 2 of 32 saddles came out over 4 kJ/mol lower. The largest fall in a barrier was 41 kJ/mol (13%). The reaction enthalpies moved by a mean of 0.1 kJ/mol (0.04%). That leaves out 1 whose repeat hadn't ended.", "products_less_reactants": {"enthalpy_at_298_K_kJ_per_mol": {"ωB97M-V": 301.8, "PBE0-D3(BJ)": 299.7, "r²SCAN-D4": 303.7, "ωB97M(2)": 322.1, "CCSD(T)": 325.4}, "agreement": "The 5 values agree on its sign. They span 26 kJ/mol, or 9% of ωB97M-V's.", "its_parts_kJ_per_mol": {"ωB97M-V electronic energy": 313.2, "spin–orbit shift": 0.0, "PBE0-D3(BJ) zero-point energy": -13.9, "heating to 298 K": 2.5}, "PBE0-D3(BJ)_entropy_at_298_K_J_per_mol_K": 172, "ωB97M-V_Gibbs_energy_at_1_bar_kJ_per_mol": {"298 K": 250, "500 K": 215, "700 K": 180}, "D3(BJ)_dispersion's_part_of_PBE0's_value_kJ_per_mol": 19.3}, "the_broken_bond_in_PBE0-D3(BJ)": {"ligand": "vinyl", "distances_Å": {"Ti–C": 2.104}, "bond_order": 0.74, "relaxed_force_constant_N_per_m": 183, "ligand's_intrinsic_charge_e": -0.45, "ligand's_Bader_charge_e": -0.58, "electronic_energy_to_part_the_unrelaxed_fragments_kJ_per_mol": 359, "their_relaxation_afterwards_kJ_per_mol": {"the rest": -21, "the ligand": -26}}, "ceilings_on_the_rate": {"method": "A rough ceiling, as no path was searched: the equilibrium constant, times the rate at which the two products would rejoin if every collision of hard spheres 5 Å across did so, and at most kT/h. A barrier to rejoining, a change of spin or the need to line up makes the real rate lower, perhaps by powers of ten. It's the forward rate alone, in the high-pressure limit, so a small molecule at a reactor's pressure can be far slower, and a surface far faster. The rates aren't checked against measurements, and an error of 10 kJ/mol changes one 8-fold at 300 °C. The methods share their entropies, whose error can be tenfold too, and isn't in the spread.", "200 °C": {"log10_of_the_rate_per_s": {"ωB97M-V": -14.3, "PBE0-D3(BJ)": -14.1, "r²SCAN-D4": -14.5, "ωB97M(2)": -16.6, "CCSD(T)": -16.9}, "spread_across_methods_in_powers_of_ten": 2.8, "in_ωB97M-V": {"set_by": "the products' parting", "ΔH_kJ_per_mol": 301, "log10_of_the_prefactor_of_exp(−ΔH/RT)_per_s": 18.8}}, "300 °C": {"log10_of_the_rate_per_s": {"ωB97M-V": -8.6, "PBE0-D3(BJ)": -8.4, "r²SCAN-D4": -8.7, "ωB97M(2)": -10.4, "CCSD(T)": -10.7}, "spread_across_methods_in_powers_of_ten": 2.3, "in_ωB97M-V": {"set_by": "the products' parting", "ΔH_kJ_per_mol": 300, "log10_of_the_prefactor_of_exp(−ΔH/RT)_per_s": 18.7}}, "400 °C": {"log10_of_the_rate_per_s": {"ωB97M-V": -4.5, "PBE0-D3(BJ)": -4.3, "r²SCAN-D4": -4.7, "ωB97M(2)": -6.1, "CCSD(T)": -6.3}, "spread_across_methods_in_powers_of_ten": 2.0, "in_ωB97M-V": {"set_by": "the products' parting", "ΔH_kJ_per_mol": 298, "log10_of_the_prefactor_of_exp(−ΔH/RT)_per_s": 18.7}}}, "species": [{"species": "Ti(vinyl)(NMe2)3", "name": "tris(dimethylamido)(vinyl)titanium", "formula": "C8H21N3Ti", "spin": "singlet", "starts_relaxed": {"by the learned potential": 40, "by DFT, until clearly higher": 1}, "in_PBE0-D3(BJ)": {"bonds_to_the_centre": [{"ligand": "vinyl", "count": 1, "distances_Å": {"Ti–C": 2.104}, "bond_order": 0.74, "relaxed_force_constant_N_per_m": 183, "ligand's_intrinsic_charge_e": -0.45}, {"ligand": "NMe2", "count": 3, "distances_Å": {"Ti–N": 1.884}, "bond_order": 1.02, "relaxed_force_constant_N_per_m": 320, "ligand's_intrinsic_charge_e": -0.28}], "angles_degrees": {"C–Ti–N": [107, 108], "N–Ti–N": [111, 112]}, "centre's_charge_e": {"intrinsic": 1.3, "Bader": 2.07}, "dipole_moment_D": 1.54, "highest_filled_level_eV": -6.2, "orbital_gap_eV": 5.44, "zero_point_energy_kJ_per_mol": 750.9, "entropy_at_298_K_J_per_mol_K": 579, "strongest_harmonic_infrared_bands_[cm⁻¹,km/mol]": [[615, 175], [988, 403], [1299, 160], [2975, 604], [3013, 226]], "atoms_Å": "Ti 0.000 0.000 0.000; C -2.199 -1.302 1.676; C -1.103 -0.540 1.709; H -2.581 -1.721 0.747; H -2.778 -1.555 2.565; H -0.811 -0.177 2.700; C 2.271 0.543 1.551; N 1.826 -0.218 0.409; C 2.849 -1.052 -0.155; H 2.615 -0.110 2.365; H 3.097 1.220 1.291; H 1.457 1.158 1.950; H 2.462 -1.606 -1.011; H 3.707 -0.458 -0.500; H 3.231 -1.777 0.578; C -0.334 -2.525 -1.170; N -0.529 -1.118 -1.422; C -1.143 -0.844 -2.690; H 0.125 -2.685 -0.189; H -1.286 -3.074 -1.171; H 0.318 -2.986 -1.925; H -2.133 -1.316 -2.772; H -1.267 0.231 -2.830; H -0.533 -1.223 -3.522; C -1.794 2.086 -0.600; N -0.398 1.805 -0.371; C 0.433 2.975 -0.423; H -1.963 2.516 -1.598; H -2.393 1.172 -0.525; H -2.192 2.792 0.141; H 1.476 2.713 -0.245; H 0.132 3.719 0.330; H 0.373 3.466 -1.404"}}, {"species": "Ti(NMe2)3", "name": "tris(dimethylamido)titanium", "formula": "C6H18N3Ti", "spin": "doublet", "⟨S²⟩_in_ωB97M-V": 0.754, "starts_relaxed": {"by the learned potential": 32, "by DFT, until clearly higher": 1}, "in_PBE0-D3(BJ)": {"bonds_to_the_centre": [{"ligand": "NMe2", "count": 3, "distances_Å": {"Ti–N": 1.912}, "bond_order": 0.94, "relaxed_force_constant_N_per_m": 294, "ligand's_intrinsic_charge_e": -0.37}], "angles_degrees": {"N–Ti–N": [120]}, "centre's_charge_e": {"intrinsic": 1.12, "Bader": 1.73}, "centre's_intrinsic_spin_population": 1.11, "dipole_moment_D": 0.0, "highest_filled_level_eV": -4.65, "orbital_gap_eV": 4.0, "zero_point_energy_kJ_per_mol": 640.9, "entropy_at_298_K_J_per_mol_K": 517, "strongest_harmonic_infrared_bands_[cm⁻¹,km/mol]": [[599, 210], [991, 456], [1292, 172], [2966, 762], [3002, 274]], "atoms_Å": "Ti 0.000 0.000 0.000; C 2.470 1.646 0.042; N 1.031 1.610 0.056; C 0.455 2.928 0.118; H 2.889 0.636 0.031; H 2.859 2.181 -0.837; H 2.869 2.151 0.934; H 0.750 3.463 1.033; H -0.637 2.882 0.096; H 0.770 3.545 -0.736; C -2.789 -0.985 0.243; N -1.807 -0.005 0.630; C -2.342 0.972 1.542; H -2.372 -1.697 -0.473; H -3.659 -0.514 -0.237; H -3.162 -1.555 1.107; H -2.731 0.500 2.455; H -1.574 1.685 1.849; H -3.170 1.542 1.092; C 1.922 -1.640 -1.560; N 0.781 -1.607 -0.683; C 0.298 -2.927 -0.370; H 1.687 -2.147 -2.507; H 2.773 -2.170 -1.108; H 2.254 -0.629 -1.811; H -0.545 -2.882 0.324; H -0.036 -3.466 -1.269; H 1.077 -3.539 0.106"}}, {"species": "vinyl", "name": "vinyl radical", "formula": "C2H3", "smiles": "[CH]=C", "spin": "doublet", "⟨S²⟩_in_ωB97M-V": 0.762}], "run_times": ["search over shapes, conformers and spins, with the learned potential OrbMol-v2, 3 runs (5 to 33 atoms): 14 to 583 s each on 4 vCPUs (AMD EPYC).", "PBE0-D3(BJ) relaxations and vibrations, in the DFT code, 2 runs (28 to 33 atoms): 239 to 323 s each on 16 vCPUs (AMD EPYC).", "single points in four functionals, with PBE0's charges and bond orders, in the DFT code, 2 runs (28 to 33 atoms): 211 to 213 s each on 16 vCPUs (AMD EPYC).", "PBE0-D3(BJ) relaxations and vibrations, in the DFT code (5 atoms): 19 s on 4 vCPUs (AMD EPYC).", "single points in four functionals, with PBE0's charges and bond orders, in the DFT code (5 atoms): 16 s on 4 vCPUs (AMD EPYC).", "CCSD(T) in a triple-zeta basis, and MP2 in a quadruple-zeta one, in the DFT code, 2 runs (28 to 33 atoms): 82 to 116 s each on one H200.", "CCSD(T) in a triple-zeta basis, and MP2 in a quadruple-zeta one, in the DFT code (5 atoms): 8 s on 4 vCPUs (AMD EPYC).", "PBE0-D3(BJ) single points of the two unrelaxed fragments, in the DFT code (28 atoms): 28 s on 8 vCPUs (AMD EPYC)."]}